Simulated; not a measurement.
{"formula": "ScIn(AsO4)2", "space_group": "I-4m2", "property": "piezoelectric response", "method": {"name": "r²SCAN, from the Berry phases and stresses of strained cells, the Born charges and the vibrations at Γ, at 0 K", "program": "dft", "known_error": "In our tests of r²SCAN on three crystals like wurtzite, d₃₃ was 2 to 20% from the measured one, and a soft crystal's coefficients, or those whose electrons' and atoms' parts largely cancel, can be much further off."}, "notes": ["The coefficients are the independent ones of one domain, in Voigt's notation, with x along a and y in the plane of a and b. e is for a held strain, and d for a free crystal. Both change sign in the inverted crystal.", "The remaining notes are on the crystal's structure and ground state.", "The gap in r²SCAN is typically 20 to 30% too narrow, by our tests."], "structure": {"cell": {"a": 6.783, "c": 6.158}, "sites": [["Sc", "2a", 0, 0, 0], ["In", "2c", 0, 0.5, 0.25], ["As", "2b", 0, 0, 0.5], ["As", "2d", 0, 0.5, 0.75], ["O", "8i", 0.1831, 0, 0.6855], ["O", "8i", 0.3123, 0, 0.0701]], "relaxed_in": "r²SCAN", "starting_structure": "a calculated one from the Alexandria database"}, "values": {"largest_longitudinal_e_C_per_m2": 0.18, "largest_longitudinal_d_pC_per_N": 1.2, "largest_shear_d_pC_per_N": 3.5, "size_of_hydrostatic_d_pC_per_N": 0.0, "largest_longitudinal_g_mV_m_per_N": 12.0, "largest_thickness_coupling_k2_percent": 0.1, "largest_shear_thickness_coupling_k2_percent": 1.0, "largest_clamped_film_e31f_C_per_m2": 0.33, "largest_harvesting_figure_GPa": 1.1, "e_C_per_m2": {"e15": -0.27, "e31": 0.07}, "d_pC_per_N": {"d15": -3.5, "d31": 0.3}, "elastic_constants_GPa": {"C11": 255, "C12": 59.5, "C13": 119, "C33": 369, "C44": 75.9, "C66": 31.1}}, "ground_state": {"method": "r²SCAN", "program": "dft", "energy_above_hull_meV_per_atom": 15, "magnetic_order": "none"}, "notes_on_the_results": {"notes": ["The longitudinal e is largest in size along (x, y, z) = (0.82, 0.00, 0.58), at −0.18 C/m². Of that, 0.00 comes from the electrons with the atoms held, and −0.18 from the atoms' shifts.", "A plate's most nearly longitudinal thickness vibration has a coupling k² of up to 0.1%, with the plate's normal along (x, y, z) = (0.85, 0.00, 0.53). Along it, the static permittivity with the cell held is 11.2, and the stiffness against stretching is 270 GPa. A shear thickness vibration's k² is up to 1.0%, with the normal along a. Its motion is along (x, y, z) = (0.00, 0.00, 1.00), with an e of 0.27 C/m² in size and a stiffness at zero field of 75.9 GPa. The static permittivity along that normal is 10.4.", "In a film that its substrate holds in the plane, the transverse coefficient e₃₁,f, which is the charge on its faces for a stretch in the plane, is up to 0.33 C/m² in size, with the film's normal along (x, y, z) = (0.85, 0.00, 0.52). With that normal, e₃₁,f is +0.33 C/m² for a stretch along (x, y, z) = (−0.52, 0.00, 0.85), against +0.04 for one across that. Of the +0.33, 0.00 comes from the electrons with the atoms held, and +0.33 from the atoms' shifts. The harvesting figure e₃₁,f²/ε is up to 1.1 GPa, with the normal along (x, y, z) = (0.86, 0.00, 0.51), where the film's relative permittivity is 11.2.", "In size, the largest longitudinal d is 1.2 pC/N, along (x, y, z) = (0.82, 0.00, 0.58). The largest voltage coefficient g of a plate with electrodes on its faces, which is d over the free crystal's permittivity, both along its normal, is 12.0 mV m/N, along (x, y, z) = (0.84, 0.00, 0.55). The largest shear coefficient of any cut is 3.5 pC/N in size, with the field along a, and the shear in a plane that contains the field. The crystal isn't polar, so an equal pressure on all sides gives no polarisation."]}, "run_times": {"this_property": ["r²SCAN DFPT Γ-point phonons, permittivity and Born charges with their ground state (12 atoms, 4×4×4 k-mesh, further k-points of its own for the field's response): 43 s on 16 vCPUs (Intel Xeon).", "r²SCAN single point with Berry-phase polarisation, 5 runs (12 atoms, 5×5×5 k-mesh): 7 to 18 s each on 4 vCPUs (AMD EPYC), summing to 67 s.", "Together these used 16 vCPU-minutes."]}}